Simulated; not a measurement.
{"series": "on several surfaces: first AlMe₃ monomer dissociates at its bond to Me; and in this step the fragment gives Me to the face", "what_changes": "the surface", "about": "These values are gathered from the members' own records, and the series may have further members that aren't given here. A pair of members is compared in the methods that have both. The methods disagree on it if two put it in opposite orders, each by more than any stated margin, and it's otherwise too close to tell if one is within that margin. Signs are counted likewise. A percentage is null where the mean size is within the margin. Agreement between methods doesn't show that they're right.", "quantities": [{"quantity": "the barrier from the lowest earlier minimum on the surface to the saddle, in eV", "methods_and_checks": ["Plane-wave PAW DFT on slabs in VASP 6.6.1, with no zero-point terms. A learned potential proposed the structures, r²SCAN+rVV10 converged them, and any other method is a single point on those. This sort of step hasn't been checked against measurements. Where 17 of our saddles' energies from the gas were set against experiments, mostly for small molecules on silicon and metals, r²SCAN+rVV10 was off by 0.38 eV on average (70% of their mean size), and too low in 16. On the same structures the error was 0.30 eV (55%) in rev-vdW-DF2, 0.28 eV (51%) in RPBE. These checks, and any counts of repeated searches, are from calculations in our DFT code, another code. On our DFT code's structures for 81 cases, VASP's barriers and energies differed from that code's by a mean 0.016 eV in r²SCAN+rVV10 (1.4% of their mean size), by 0.009 eV or less in HSE06-D3(BJ) and RPBE (under 1%), and by 0.031 eV in rev-vdW-DF2 (3%). In the 38 quickest of 64 cases that were repeated whole, r²SCAN+rVV10's values differed by a median 0.013 eV (1%). But three of those searches ended with another path or site, and had values up to fourfold, or 1.5 eV, apart. RPBE has no dispersion term, so can put a state that dispersion binds, as it does a large adsorbed molecule, far too high. The methods' agreement is therefore also counted without it."], "members": [{"member": "bare Si(100), with buckled dimers (p(2×2))", "r²SCAN+rVV10": 0.55, "HSE06-D3(BJ)": 0.51, "rev-vdW-DF2": 0.52, "RPBE": 0.64}, {"member": "bare monoclinic HfO₂(-111)", "r²SCAN+rVV10": 0.84, "HSE06-D3(BJ)": 0.91, "rev-vdW-DF2": 0.85, "RPBE": 1.05}, {"member": "bare β-Si₃N₄(0001)", "note": "Its own record says why its value may be off, so it's left out here."}], "agreement": {"margin": 0.03, "all methods but RPBE": {"on_each_member's_sign": {"agree": 2, "disagree": 0}, "on_each_pair's_order": {"agree": 1, "disagree": 0}}, "all methods": {"on_each_member's_sign": {"agree": 2, "disagree": 0}, "on_each_pair's_order": {"agree": 1, "disagree": 0}}, "HSE06-D3(BJ) against r²SCAN+rVV10": {"on_each_member's_sign": {"agree": 2, "disagree": 0}, "on_each_pair's_order": {"agree": 1, "disagree": 0}, "mean_difference": 0.015, "mean_absolute_difference_as_percent_of_the_mean_size": 7.9, "mean_absolute_difference_in_changes_between_members_as_percent_of_their_mean_size": 37.9}, "rev-vdW-DF2 against r²SCAN+rVV10": {"on_each_member's_sign": {"agree": 2, "disagree": 0}, "on_each_pair's_order": {"agree": 1, "disagree": 0}, "mean_difference": -0.01, "mean_absolute_difference_as_percent_of_the_mean_size": 2.9, "mean_absolute_difference_in_changes_between_members_as_percent_of_their_mean_size": 13.8}, "RPBE against r²SCAN+rVV10": {"on_each_member's_sign": {"agree": 2, "disagree": 0}, "on_each_pair's_order": {"agree": 1, "disagree": 0}, "mean_difference": 0.15, "mean_absolute_difference_as_percent_of_the_mean_size": 21.6, "mean_absolute_difference_in_changes_between_members_as_percent_of_their_mean_size": 41.4}}}, {"quantity": "the largest rise on the whole way from the reactants to the products, any desorption included, in eV", "methods_and_checks": ["Plane-wave PAW DFT on slabs in VASP 6.6.1, with no zero-point terms. A learned potential proposed the structures, r²SCAN+rVV10 converged them, and any other method is a single point on those. This sort of step hasn't been checked against measurements. Where 17 of our saddles' energies from the gas were set against experiments, mostly for small molecules on silicon and metals, r²SCAN+rVV10 was off by 0.38 eV on average (70% of their mean size), and too low in 16. On the same structures the error was 0.30 eV (55%) in rev-vdW-DF2, 0.28 eV (51%) in RPBE. These checks, and any counts of repeated searches, are from calculations in our DFT code, another code. On our DFT code's structures for 81 cases, VASP's barriers and energies differed from that code's by a mean 0.016 eV in r²SCAN+rVV10 (1.4% of their mean size), by 0.009 eV or less in HSE06-D3(BJ) and RPBE (under 1%), and by 0.031 eV in rev-vdW-DF2 (3%). In the 38 quickest of 64 cases that were repeated whole, r²SCAN+rVV10's values differed by a median 0.013 eV (1%). But three of those searches ended with another path or site, and had values up to fourfold, or 1.5 eV, apart. RPBE has no dispersion term, so can put a state that dispersion binds, as it does a large adsorbed molecule, far too high. The methods' agreement is therefore also counted without it."], "members": [{"member": "bare Si(100), with buckled dimers (p(2×2))", "r²SCAN+rVV10": 0.55, "HSE06-D3(BJ)": 0.51, "rev-vdW-DF2": 0.52, "RPBE": 0.64}, {"member": "bare monoclinic HfO₂(-111)", "r²SCAN+rVV10": 0.84, "HSE06-D3(BJ)": 0.91, "rev-vdW-DF2": 0.85, "RPBE": 1.05}, {"member": "bare β-Si₃N₄(0001)", "note": "Its own record says why its value may be off, so it's left out here."}], "agreement": {"margin": 0.03, "all methods but RPBE": {"on_each_member's_sign": {"agree": 2, "disagree": 0}, "on_each_pair's_order": {"agree": 1, "disagree": 0}}, "all methods": {"on_each_member's_sign": {"agree": 2, "disagree": 0}, "on_each_pair's_order": {"agree": 1, "disagree": 0}}, "HSE06-D3(BJ) against r²SCAN+rVV10": {"on_each_member's_sign": {"agree": 2, "disagree": 0}, "on_each_pair's_order": {"agree": 1, "disagree": 0}, "mean_difference": 0.015, "mean_absolute_difference_as_percent_of_the_mean_size": 7.9, "mean_absolute_difference_in_changes_between_members_as_percent_of_their_mean_size": 37.9}, "rev-vdW-DF2 against r²SCAN+rVV10": {"on_each_member's_sign": {"agree": 2, "disagree": 0}, "on_each_pair's_order": {"agree": 1, "disagree": 0}, "mean_difference": -0.01, "mean_absolute_difference_as_percent_of_the_mean_size": 2.9, "mean_absolute_difference_in_changes_between_members_as_percent_of_their_mean_size": 13.8}, "RPBE against r²SCAN+rVV10": {"on_each_member's_sign": {"agree": 2, "disagree": 0}, "on_each_pair's_order": {"agree": 1, "disagree": 0}, "mean_difference": 0.15, "mean_absolute_difference_as_percent_of_the_mean_size": 21.6, "mean_absolute_difference_in_changes_between_members_as_percent_of_their_mean_size": 41.4}}}, {"quantity": "the reaction energy, in eV", "methods_and_checks": ["Plane-wave PAW DFT on slabs in VASP 6.6.1, with no zero-point terms. A learned potential proposed the structures, r²SCAN+rVV10 converged them, and any other method is a single point on those. This sort of step hasn't been checked against measurements. Where 17 of our saddles' energies from the gas were set against experiments, mostly for small molecules on silicon and metals, r²SCAN+rVV10 was off by 0.38 eV on average (70% of their mean size), and too low in 16. On the same structures the error was 0.30 eV (55%) in rev-vdW-DF2, 0.28 eV (51%) in RPBE. These checks, and any counts of repeated searches, are from calculations in our DFT code, another code. On our DFT code's structures for 81 cases, VASP's barriers and energies differed from that code's by a mean 0.016 eV in r²SCAN+rVV10 (1.4% of their mean size), by 0.009 eV or less in HSE06-D3(BJ) and RPBE (under 1%), and by 0.031 eV in rev-vdW-DF2 (3%). In the 38 quickest of 64 cases that were repeated whole, r²SCAN+rVV10's values differed by a median 0.013 eV (1%). But three of those searches ended with another path or site, and had values up to fourfold, or 1.5 eV, apart. RPBE has no dispersion term, so can put a state that dispersion binds, as it does a large adsorbed molecule, far too high. The methods' agreement is therefore also counted without it."], "members": [{"member": "bare Si(100), with buckled dimers (p(2×2))", "r²SCAN+rVV10": -1.24, "HSE06-D3(BJ)": -1.26, "rev-vdW-DF2": -1.12, "RPBE": -1.03}, {"member": "bare monoclinic HfO₂(-111)", "r²SCAN+rVV10": 0.7, "HSE06-D3(BJ)": 0.72, "rev-vdW-DF2": 0.74, "RPBE": 0.93}, {"member": "bare β-Si₃N₄(0001)", "note": "Its own record says why its value may be off, so it's left out here."}], "agreement": {"margin": 0.03, "all methods but RPBE": {"on_each_member's_sign": {"agree": 2, "disagree": 0}, "on_each_pair's_order": {"agree": 1, "disagree": 0}}, "all methods": {"on_each_member's_sign": {"agree": 2, "disagree": 0}, "on_each_pair's_order": {"agree": 1, "disagree": 0}}, "HSE06-D3(BJ) against r²SCAN+rVV10": {"on_each_member's_sign": {"agree": 2, "disagree": 0}, "on_each_pair's_order": {"agree": 1, "disagree": 0}, "mean_difference": 0.0, "mean_absolute_difference_as_percent_of_the_mean_size": 2.1, "mean_absolute_difference_in_changes_between_members_as_percent_of_their_mean_size": 2.1}, "rev-vdW-DF2 against r²SCAN+rVV10": {"on_each_member's_sign": {"agree": 2, "disagree": 0}, "on_each_pair's_order": {"agree": 1, "disagree": 0}, "mean_difference": 0.08, "mean_absolute_difference_as_percent_of_the_mean_size": 8.2, "mean_absolute_difference_in_changes_between_members_as_percent_of_their_mean_size": 4.1}, "RPBE against r²SCAN+rVV10": {"on_each_member's_sign": {"agree": 2, "disagree": 0}, "on_each_pair's_order": {"agree": 1, "disagree": 0}, "mean_difference": 0.22, "mean_absolute_difference_as_percent_of_the_mean_size": 22.7, "mean_absolute_difference_in_changes_between_members_as_percent_of_their_mean_size": 1.0}}}]}